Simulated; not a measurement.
{"formula": "NaLaPd2In4", "space_group": "Amm2", "property": "Bader charges", "method": {"name": "r²SCAN, with Bader's analysis of the density", "program": "our DFT code", "known_error": "In our tests on over 100 crystals, our DFT code's and VASP's mean charges of an element differed by 0.01 e in the median, and by about 0.3 e at most, in perchlorates, where our DFT code's match a calculation with all the electrons."}, "notes": ["Sites are numbered by element in the order of the structure's list, and are given only where an element's atoms differ by 0.05 e or more.", "A Bader charge is not an oxidation state: in a salt it's usually smaller, and in an alloy it also counts how the atoms share the space.", "Our own script averages the atoms' charges, and gives any maximum of the density on a bond between two like atoms of a non-metal or metalloid to those atoms.", "Electrons between the atoms, as in an electride, count as an atom's unless the density has a maximum there."], "structure": {"cell": {"a": 7.779, "b": 4.564, "c": 10.332}, "sites": [["Na", "2a", 0, 0, 0], ["La", "2b", 0.5, 0, 0.1347], ["Pd", "2a", 0, 0, 0.2779], ["Pd", "2b", 0.5, 0, 0.8546], ["In", "4c", 0.1897, 0, 0.7158], ["In", "4c", 0.2921, 0, 0.425]], "relaxed_in": "r²SCAN", "starting_structure": "a calculated one from the Open Quantum Materials Database"}, "values": {"mean_charges_e": {"Na": 0.8, "La": 1.44, "Pd": -1.05, "In": -0.04}, "charges_of_unlike_sites_e": {"Pd1": -1.0, "Pd2": -1.09}, "mean_basin_volumes_Å3": {"Na": 9.4, "La": 23.6, "Pd": 24.3, "In": 25.5}}, "ground_state": {"method": "r²SCAN", "program": "our DFT code", "energy_above_hull_meV_per_atom": 0, "magnetic_order": "none"}, "run_times": {"this_property": ["Our DFT code, r²SCAN single point with Bader charges (8 atoms, 540 k-points): 75 s on 4 vCPUs (Intel Xeon)."]}}